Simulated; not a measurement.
{"formula": "BaPt3Al5", "space_group": "Cmcm", "property": "plasma frequency and Fermi velocity", "method": {"name": "r²SCAN", "program": "The DFT code and BoltzTraP2 26.3.1", "known_error": "In our tests on 28 metals, its plasma frequencies missed the measured ones by 13% in the median and were mostly too high, most of all in the magnets Fe and FeSn, at 1.7 and 2.6 times the measured."}, "notes": ["BoltzTraP2 interpolated the bands from 795 irreducible k-points. The sums over the Fermi surface are at 300 K, without spin–orbit coupling. The plasma frequency is Drude's, unscreened. All electrons are taken to have one mean free path λ, which isn't calculated. Correlations that make electrons heavier are left out."], "values": {"plasma_frequency_eV": 4.27, "rms_fermi_velocity_1e5_m_per_s": 6.16, "resistivity_times_mean_free_path_1e-16_ohm_m2": 18.2, "lowest_plasma_frequency_eV": 2.23, "highest_plasma_frequency_eV": 5.8, "resistivity_times_mean_free_path_along_best_axis_1e-16_ohm_m2": 10.6, "resistivity_times_mean_free_path_along_worst_axis_1e-16_ohm_m2": 51.0}, "structure": {"cell": {"a": 4.167, "b": 12.948, "c": 12.849}, "sites": [["Ba", "4c", 0, 0.1684, 0.25], ["Pt", "4c", 0, 0.8892, 0.25], ["Pt", "8f", 0, 0.3883, 0.5339], ["Al", "4a", 0, 0, 0], ["Al", "8f", 0, 0.1989, 0.562], ["Al", "8f", 0, 0.4466, 0.1491]], "relaxed_in": "r²SCAN", "starting_structure": "a calculated one from the Alexandria database"}, "ground_state": {"method": "r²SCAN", "program": "dft", "energy_above_hull_meV_per_atom": 7, "magnetic_order": "none"}, "notes_on_the_results": {"notes": ["The plasma frequency is 5.80 eV along a, 4.01 along c and 2.23 along b, with a root mean square of 4.27. On their own k-mesh, these sums have 0.35 states per eV and atom at the Fermi level.", "The resistivity times λ is 10.6 × 10⁻¹⁶ Ω m² along a, 19.7 along c and 51.0 along b, with a harmonic mean of 18.2."]}, "run_times": {"this_property": ["r²SCAN single point with band energies, 7 runs (18 atoms, 180 k-points): from 13 s (bands at 54 k-points) to 52 s (bands at 795 k-points) on 16 vCPUs (AMD EPYC), summing to 3.4 min.", "BoltzTraP2, band interpolation and Boltzmann transport, 4 runs (18 atoms): from 4 s (10 bands, 54 irreducible k-points) to 7 s (11 bands, 795 irreducible k-points) on 4 vCPUs (AMD EPYC), summing to 23 s.", "Together these used 55 vCPU-minutes."]}}